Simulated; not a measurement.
{"formula": "CaLaPt2P2", "space_group": "P-3m1", "property": "plasma frequency and Fermi velocity", "method": {"name": "r²SCAN", "program": "The DFT code and BoltzTraP2 26.3.1", "known_error": "In our tests on 28 metals, its plasma frequencies missed the measured ones by 13% in the median and were mostly too high, most of all in the magnets Fe and FeSn, at 1.7 and 2.6 times the measured."}, "notes": ["BoltzTraP2 interpolated the bands from 512 irreducible k-points. The sums over the Fermi surface are at 300 K, without spin–orbit coupling. The plasma frequency is Drude's, unscreened. All electrons are taken to have one mean free path λ, which isn't calculated. Correlations that make electrons heavier are left out."], "values": {"plasma_frequency_eV": 3.95, "rms_fermi_velocity_1e5_m_per_s": 8.08, "resistivity_times_mean_free_path_1e-16_ohm_m2": 25.9, "lowest_plasma_frequency_eV": 0.81, "highest_plasma_frequency_eV": 4.8, "resistivity_times_mean_free_path_along_best_axis_1e-16_ohm_m2": 17.5, "resistivity_times_mean_free_path_along_worst_axis_1e-16_ohm_m2": 645}, "structure": {"cell": {"a": 4.139, "c": 8.295}, "sites": [["Ca", "1a", 0, 0, 0], ["La", "1b", 0, 0, 0.5], ["Pt", "2d", "1/3", "2/3", 0.2435], ["P", "2d", "1/3", "2/3", 0.75]], "relaxed_in": "r²SCAN", "starting_structure": "a calculated one, made by putting other elements into a structure from the Materials Project or the Crystallography Open Database and relaxing it with the learned potential PET-OMat"}, "ground_state": {"method": "r²SCAN", "program": "dft", "energy_above_hull_meV_per_atom": 7, "magnetic_order": "none"}, "notes_on_the_results": {"notes": ["The plasma frequency is 4.80 eV in the ab plane and 0.81 along c, with a root mean square of 3.95. On their own k-mesh, these sums have 0.19 states per eV and atom at the Fermi level.", "The resistivity times λ is 17.5 × 10⁻¹⁶ Ω m² in the ab plane and 645 along c, with a harmonic mean of 25.9."]}, "run_times": {"this_property": ["r²SCAN single point with band energies, 2 runs (6 atoms, 450 k-points): 13 s (bands at 84 k-points) and 15 s (bands at 198 k-points) on 4 vCPUs (AMD EPYC).", "r²SCAN single point with band energies, 3 runs (6 atoms, 450 k-points): from 10 s (bands at 320 k-points) to 16 s (bands at 512 k-points) on 16 vCPUs (AMD EPYC), summing to 37 s.", "BoltzTraP2, band interpolation and Boltzmann transport, 3 runs (6 atoms, 5 bands): from 8 s (198 irreducible k-points) to 11 s (512 irreducible k-points) on 4 vCPUs (AMD EPYC), summing to 28 s.", "Together these used 14 vCPU-minutes."]}}